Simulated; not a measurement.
{"formula": "Hg4CdF12", "space_group": "I4/mmm", "property": "band gap", "method": {"name": "HSE06, without phonons or spin–orbit coupling, but for the values that name the coupling", "program": "dft", "known_error": "In our tests HSE06 closed several narrow gaps, of up to 0.3 eV, and an optical one of 0.75 eV. A zero can also be false where the real crystal has a lower symmetry."}, "notes": ["The calculation keeps the crystal's symmetry, so it could miss a gap that needs orbitals or charges to order, or atoms to pair."], "caution": "The crystal's structure or ground state is in some doubt; see the notes after the results.", "structure": {"cell": {"a": 8.596, "c": 8.166}, "sites": [["Hg", "8f", 0.25, 0.25, 0.25], ["Cd", "2a", 0, 0, 0], ["F", "8h", 0.3005, 0.3005, 0], ["F", "16n", 0, 0.2224, 0.1706]], "relaxed_in": "r²SCAN", "starting_structure": "a calculated one from the Alexandria database"}, "values": {"band_gap_eV": 0.0, "band_gap_with_spin_orbit_eV": 0.0}, "ground_state": {"method": "r²SCAN", "program": "dft", "energy_above_hull_meV_per_atom": 64, "band_gap_eV": 0.0, "band_gap_with_spin_orbit_eV": 0.0, "magnetic_order": "none"}, "notes_on_the_results": {"notes": ["When HSE06 is made self-consistent with spin–orbit coupling, there is still no gap.", "The remaining notes are on the crystal's structure and ground state.", "The ground state's Fermi level lies about 0.6 eV below a gap of about 1.6 eV, with 2 holes between them for every 17 atoms.", "By the formula's charges, there are holes on its Hg or its anions, which r²SCAN may spread too far. So the real crystal may have moments or a gap, as most other salts with such holes do in our calculations."]}, "run_times": {"this_property": ["HSE06 single point with band energies (17 atoms, 4×4×4 k-mesh, bands at 4 k-points): 59 s on 16 vCPUs (Intel Xeon).", "r²SCAN+SOC single point with band energies (17 atoms, 5×5×5 k-mesh, with a search for the band edges over many further k-points): 35 s on 16 vCPUs (Intel Xeon).", "HSE06+SOC single point (17 atoms, 4×4×4 k-mesh): 4.3 min on 32 vCPUs (Intel Xeon).", "Together these used 2.7 vCPU-hours."]}}